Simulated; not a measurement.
{"formula": "Mn2SnF8", "space_group": "C2/m", "property": "Bader charges", "method": {"name": "r²SCAN+U (U = 1.7 eV on Mn), with Bader's analysis of the density", "program": "our DFT code", "known_error": "In our tests on over 100 crystals, our DFT code's and VASP's mean charges of an element differed by 0.01 e in the median, and by about 0.3 e at most, in perchlorates, where our DFT code's match a calculation with all the electrons."}, "notes": ["Sites are numbered by element in the order of the structure's list, and are given only where an element's atoms differ by 0.05 e or more.", "A Bader charge is not an oxidation state: in a salt it's usually smaller, and in an alloy it also counts how the atoms share the space.", "Our own script averages the atoms' charges, and gives any maximum of the density on a bond between two like atoms of a non-metal or metalloid to those atoms.", "The values leave out spin–orbit coupling.", "The remaining notes are on the crystal's structure and ground state.", "In our tests on five chlorides and bromides, the gap in r²SCAN with a U was up to 1.5 eV too narrow. We have tested no fluoride, whose gap may be several eV too narrow.", "r²SCAN+U can choose the wrong magnetic order, or give one to a crystal that really has none."], "structure": {"cell": {"a": 9.193, "b": 7.054, "c": 4.43, "beta": 104.09}, "sites": [["Mn", "4i", 0.3584, 0, 0.6703], ["Sn", "2a", 0, 0, 0], ["F", "4i", 0.1388, 0, 0.7296], ["F", "4i", 0.4075, 0, 0.2171], ["F", "8j", 0.1289, 0.1998, 0.2443]], "relaxed_in": "r²SCAN+U (U = 1.7 eV on Mn)", "starting_structure": "a calculated one from the Alexandria database"}, "values": {"mean_charges_e": {"Mn": 1.69, "Sn": 2.86, "F": -0.78}, "charges_of_unlike_sites_e": {"F1": -0.76, "F2": -0.82, "F3": -0.77}, "mean_basin_volumes_Å3": {"Mn": 10.1, "Sn": 9.2, "F": 13.7}}, "ground_state": {"method": "r²SCAN+U", "program": "our DFT code", "energy_above_hull_meV_per_atom": 44, "magnetic_order": "antiferromagnetic"}, "run_times": {"this_property": ["Our DFT code, r²SCAN+U single point with Bader charges (22 atoms, 144 k-points, spin-polarised): 37 s on 16 vCPUs (AMD EPYC)."]}}